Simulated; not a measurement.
{"formula": "HfPd5Al4", "space_group": "P4/mmm", "property": "magnetic ground state among collinear orders", "method": {"name": "r²SCAN", "program": "dft", "known_error": "On metals with no moment on V to Ni or in an f shell in our tests, it told rightly whether a magnet has a net moment or is an antiferromagnet in 4 of 7, gave moments to 7 of 18 that have no magnetic order, and made weak magnets' moments several times too large. Its competing phases and elements may have used any of our builds. Put on one zero, their energies agreed within 0.13 meV per atom in nine of ten, but about one magnetic run in fifty ended in another state."}, "notes": ["The moments are spins alone, and a site's is that within a sphere whose radius is about 0.4 of its atom's shortest bond.", "The values with spin–orbit coupling rest on a further run, with no atom moved and the spins started along c. All the others leave it out."], "caution": "Some of these results are doubtful; see the notes after them.", "values": {"magnetic_order": "antiferromagnetic", "kind_of_order_is_decided_in_this_method": false, "net_moment_μB_per_formula_unit": 0.0, "site_moments_μB": {"Hf": [0.29, -0.29]}, "with_spin_orbit": {"sizes_of_spin_moments_μB": {"Hf": 0.23}}, "without_it_on_the_same_k_points": {"sizes_of_spin_moments_μB": {"Hf": 0.22}}, "list_of_orders": [{"order": "parallel spins", "energy_meV_per_magnetic_atom": 0}, {"order": "the ground state's order (spins opposed in none of the Hf–Hf pairs at 3.04 Å and all at 16.14 Å)", "energy_meV_per_magnetic_atom": 1.2}, {"order": "spins opposed in half of the Hf–Hf pairs at 3.04 Å and none at 16.14 Å (0.2 μB on Hf)", "energy_meV_per_magnetic_atom": 7.7}, {"order": "no moments", "energy_meV_per_magnetic_atom": 12.3}]}, "structure": {"cell": {"a": 3.04, "c": 16.139}, "sites": [["Hf", "1a", 0, 0, 0], ["Pd", "1d", 0.5, 0.5, 0.5], ["Pd", "2h", 0.5, 0.5, 0.1222], ["Pd", "2h", 0.5, 0.5, 0.3094], ["Al", "2g", 0, 0, 0.2136], ["Al", "2g", 0, 0, 0.4051]], "relaxed_in": "r²SCAN", "starting_structure": "a calculated one from the Alexandria database"}, "ground_state": {"method": "r²SCAN", "program": "dft", "energy_above_hull_meV_per_atom": 50}, "notes_on_the_results": {"notes": ["By their coarse meshes of k-points, the list's energies can be several meV off.", "The magnetic order is undecided, since the lowest states are too close to rank with confidence. One of them has a net moment of 0.5 μB per formula unit, and the values are for another. Spins are parallel out to 15.50 Å, and opposed in all of the Hf–Hf pairs at 16.14 Å and in none at 16.37 Å. The spins form alternating (001) layers, 16.1 Å apart. DFT often gives a metal weak moments that the real one lacks, so this one's may not be real.", "This is the lowest state found from eight collinear starts. The list's distances and energies, per Hf, are from rougher runs with fewer k-points, on the structure relaxed from parallel spins. With the full k-points, and relaxed only where that promised a gain, this state lies 0.5 meV per Hf below parallel spins. Relaxing this order promised next to no gain, so its structure is the one to which the parallel start relaxed."]}}